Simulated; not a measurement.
{"formula": "CsNaTiTe3", "space_group": "C2/c", "property": "orbital make-up of the electronic states", "method": {"name": "r²SCAN+rVV10, with Löwdin's projections of the states", "program": "our DFT code", "known_error": "In our tests on 61 crystals, our DFT code and VASP agreed within 0.05 eV on a centre and 1 point on a share nine times in ten, but another choice of orbitals often changes a share by 10 to 60% of itself, and typically moves a centre by 0.1 eV, or by 0.3 for an early metal's d and 0.7 for a metal's p."}, "notes": ["Our DFT code projects the states on free atoms' orbitals, made orthogonal by Löwdin's method, and our own script averages over energy, so counts and shares are approximate.", "A shell's centre is the mean energy of the middle 80% of its filled states, over all its element's atoms, and its marks are the means around their 10% and 90% points. Its count includes its share of the bonds, so a formally empty shell has one too.", "Energies are from the valence-band top, and states are counted down to −17 eV. A shell may have gaps between its marks, so its centre is a mean and needn't be a level. Weight in a distant band can pull a mark far out, and the centre too.", "The shares of the highest filled and the lowest empty state are means over any states that are degenerate with them. Those within 0.3 eV can differ, since a flatter band nearby can outweigh that state.", "The rest of the states lies in shells that aren't named, such as most elements' outer s, or in no orbital, as between the atoms. Most metals' empty p shells aren't projected on, so their neighbours' counts and shares take in part of that weight.", "The empty d shell of Cs isn't projected on, so the other atoms' shares take in part of that weight.", "These states are calculated without spin–orbit coupling, which would split Cs 5p and Te 5p.", "The remaining notes are on the crystal's structure and ground state.", "Without spin–orbit coupling, a narrow gap in r²SCAN+rVV10 of a compound of Sb, Te, Hg or Tl can be too wide as well as too narrow."], "values": {"filled_shells": {"Cs 5p": {"electrons_per_atom": 6.0, "centre_eV": -8.61, "lower_mark_eV": -8.7, "upper_mark_eV": -8.5}, "Ti 3d": {"electrons_per_atom": 2.7, "centre_eV": -2.13, "lower_mark_eV": -4.8, "upper_mark_eV": -1.1}, "Te 5s": {"electrons_per_atom": 1.8, "centre_eV": -10.58, "lower_mark_eV": -11.2, "upper_mark_eV": -9.6}, "Te 5p": {"electrons_per_atom": 4.8, "centre_eV": -2.03, "lower_mark_eV": -3.5, "upper_mark_eV": -0.8}}, "shares_within_0.3_eV_of_the_valence_band_top_percent": {"Te 5p": 89, "Ti 3d": 7, "Te 5s": 1, "the rest": 3}, "shares_within_0.3_eV_of_the_conduction_band_bottom_percent": {"Ti 3d": 80, "Te 5p": 13, "Te 5s": 1, "the rest": 7}, "shares_of_the_highest_filled_state_percent": {"Te 5p": 92, "Ti 3d": 6, "the rest": 2}, "shares_of_the_lowest_empty_state_percent": {"Ti 3d": 88, "Te 5p": 4, "the rest": 8}}, "structure": {"cell": {"a": 7.904, "b": 14.973, "c": 7.548, "beta": 100.25}, "sites": [["Cs", "4e", 0, 0.2448, 0.25], ["Na", "4e", 0, 0.9249, 0.25], ["Ti", "4e", 0, 0.5529, 0.25], ["Te", "4e", 0, 0.7234, 0.25], ["Te", "8f", 0.2258, 0.4649, 0.501]], "relaxed_in": "r²SCAN+rVV10", "starting_structure": "a calculated one, made by putting other elements into a structure from the Materials Project or the Crystallography Open Database and relaxing it with the learned potential PET-OMat"}, "ground_state": {"method": "r²SCAN+rVV10", "program": "our DFT code", "energy_above_hull_meV_per_atom": 20, "magnetic_order": "none"}, "notes_on_the_results": {"notes": ["The highest energy at which Cs 5p holds most of the states is −8.37 eV, and the next band begins 4.25 eV above that."]}, "run_times": {"this_property": ["Our DFT code, r²SCAN+rVV10 single point with density of states (12 atoms, 100 k-points, 8×8×8 k-mesh for the density of states): 78 s on 16 vCPUs (Intel Xeon)."]}}